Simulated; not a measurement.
{"formula": "Pt2Bi5", "space_group": "C2/c", "property": "relaxed structure and formation energy", "method": {"name": "r²SCAN+rVV10", "program": "dft", "known_error": "On compounds with a large volume per atom in our tests, it missed measured formation enthalpies by 0.06 eV per atom and volumes by 1.7% on average. Its competing phases and elements may have used any of our builds. Put on one zero, their energies agreed within 0.13 meV per atom in nine of ten, but about one magnetic run in fifty ended in another state."}, "notes": ["The values with spin–orbit coupling rest on a further run, with no atom moved. All the others leave it out. In our tests on four compounds of Pb, formation energies lay 0.12 eV per atom below measured enthalpies on average without the coupling, and 0.03 below with it.", "The hull is built from a list of measured and predicted phases of these elements, in the same method. Most of those were relaxed by a learned potential and then loosely by DFT, which in a few left the potential's cell as it was.", "In our tests the cohesive energies of 22 transition metals missed by 0.4 eV per atom on average, and a compound carries its elements' errors in proportion.", "Without spin–orbit coupling, which lowers free atoms of Tl, Pb, Bi and Po, the cohesive energy is too high.", "The states at the Fermi level are averaged over about 0.1 eV.", "A label such as Bi1 counts that element's sites, in the structure's order.", "The formation energy is relative to fcc Pt and rhombohedral Bi.", "Our list of phases has no other structure of this formula, so none was compared."], "values": {"formation_energy_eV_per_atom": -0.182, "energy_above_hull_meV_per_atom": 53, "cohesive_energy_eV_per_atom": 3.75, "band_gap_eV": 0.0, "states_at_fermi_level_per_eV_per_atom": 0.45, "unenhanced_sommerfeld_coefficient_mJ_per_K2_per_mol_of_atoms": 1.05, "density_g_per_cm3": 12.62, "volume_Å3_per_atom": 26.97, "magnetic_order": "none", "formation_energy_with_spin_orbit_eV_per_atom": -0.12, "band_gap_with_spin_orbit_eV": 0.0, "states_at_fermi_level_with_spin_orbit_per_eV_per_atom": 0.44, "dimensions_of_bonding": 3, "is_polar": false, "nearest_neighbours_Å": {"Pt–Bi": 2.74}, "neighbours": {"Pt": "6 Bi at 2.74 to 2.79 Å [octahedron, angles 79 to 101°]", "Bi1": "2 Pt at 2.77 Å (123° apart)", "Bi2": "2 Pt at 2.75 and 2.78 Å (121° apart) and 1 Bi at 3.13 Å", "Bi3": "3 Pt (1 at 2.74 and 2 at 2.79 Å) and 1 Bi at 3.13 Å"}, "lowest_mixture_of_other_formulas": [{"formula": "PtBi2", "space_group": "Pbca", "share_of_atoms": 0.857, "formation_energy_eV_per_atom": -0.274, "structure_is_from": "the Materials Project"}, {"formula": "Bi", "share_of_atoms": 0.143}], "energy_above_that_mixture_meV_per_atom": 53}, "structure": {"cell": {"a": 16.609, "b": 6.84, "c": 6.7, "beta": 97.2}, "sites": [["Pt", "8f", 0.1474, 0.2473, 0.2878], ["Bi", "4e", 0, 0.0536, 0.25], ["Bi", "8f", 0.0895, 0.4027, 0.9142], ["Bi", "8f", 0.1953, 0.1258, 0.6818]], "relaxed_in": "r²SCAN+rVV10", "before_relaxation": {"source": "a calculated one from the Alexandria database", "space_group": "C2/c", "cell": {"a": 16.813, "b": 6.912, "c": 6.792, "beta": 96.56}, "sites": [["Pt", "8f", 0.1473, 0.2464, 0.2887], ["Bi", "4e", 0, 0.0487, 0.25], ["Bi", "8f", 0.0883, 0.4046, 0.9191], ["Bi", "8f", 0.1954, 0.127, 0.6813]]}}, "notes_on_the_results": {"notes": ["DFT reaches this structure both by itself and after a learned potential has taken the relaxation's first steps. No distortion of lower symmetry was looked for, except any that an order of spins or orbitals brings, so the crystal may be unstable against one.", "The relaxed crystal is itself among the listed phases, one from Alexandria.", "No moments survive from a start with parallel spins."]}, "run_times": {"relaxation_and_ground_state": ["The learned potential PET-MAD, first guess at the structure, which DFT may not use (14 atoms): 17 s on 4 vCPUs (AMD EPYC).", "r²SCAN+rVV10 single point (14 atoms, 30 k-points, spin-polarised): 3 s on one H100 GPU.", "r²SCAN+rVV10 single point, 2 runs (14 atoms): 12 s (90 k-points, light settings) and 31 s (24 k-points, spin-polarised) on 4 vCPUs (Intel Xeon).", "r²SCAN+rVV10 single point, 2 runs (14 atoms): 12 s (256 k-points) and 14 s (90 k-points, spin-polarised, light settings) on 16 vCPUs (AMD EPYC).", "r²SCAN+rVV10 relaxation (14 atoms, 120 k-points, 7 steps): 4 s on one H100 GPU.", "r²SCAN+rVV10 relaxation, 2 runs (14 atoms, 5 steps): 8 s (48 k-points) and 38 s (256 k-points) on 16 vCPUs (AMD EPYC).", "r²SCAN+rVV10 single point with band energies (14 atoms, 120 k-points, bands at 179 k-points): 24 s on 16 vCPUs (AMD EPYC).", "r²SCAN+rVV10 single point with density of states (14 atoms, 50 k-points, 400-point k-mesh for the density of states): 3 s on one H100 GPU.", "r²SCAN+rVV10+SOC single point with density of states (14 atoms, 50 k-points, 400-point k-mesh for the density of states): 52 s on 16 vCPUs (AMD EPYC).", "Together these used 43 vCPU-minutes and 10 s of an H100."]}}